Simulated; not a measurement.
{"formula": "TiO2", "space_group": "I4_1/amd", "property": "point defect", "of": {"defect": "interstitial K"}, "method": {"name": "HSE06 supercell at one k-point, with the atoms relaxed from where r²SCAN left them after a search in PBEsol, and corrected for its size, with r²SCAN's changes of energy in a larger supercell of 144 atoms", "program": "VASP 6.6.1, with our DFT code for the band gap and the permittivities, and pydefect 0.10.1 for the correction", "known_error": "This sort of defect wasn't checked systematically, but donors' levels deeper than 0.1 eV were 0.3 eV from measured ones on average, and anion vacancies' 0.5 eV; those tests had no larger supercell and no relaxation in the hybrid. This method failed a later check on impurities of many sorts, though it would have passed without the cases in Ge. It missed 11 of 52 measured levels, and we allowed at most a fifth. With each missed one put at a band edge, it was off by 17% of the gap on average, and a guess of mid-gap by 24%. That leaves out 54 more, which it hadn't settled or hadn't been run for. Of the 33 in hosts other than Ge it missed 2, and was off by 9%, against that guess's 24%."}, "notes": ["Charges from +1 to −1 were calculated, in a supercell of 72 atoms whose images lie 9.6 Å apart. There, at one mean-value k-point, away from Γ, VASP relaxed eight defect structures with PBEsol, and then, with r²SCAN, the best at each charge that the defect held. A relaxation stops, often at its first step in the second functional, once it is predicted to gain under 4 meV more in the first or 8 meV in the second, and that gain is counted. One that runs out of steps may have up to 50 meV left. The size correction (after Kumagai and Oba) uses a static permittivity of 27 to 57 by axis.", "Only its likeliest places were calculated, so a lower one may have been missed. Only the nearest neighbours are listed, so longer bonds may be left out.", "A shallow level's depth isn't the hybrid's own, since the model takes its mass and permittivity from the study in r²SCAN. In such a compound of Ti, HSE06's gap may be too wide as well as too narrow, and the levels' depths err with it.", "The remaining notes are on the crystal's structure and ground state.", "The gap in r²SCAN is typically 20 to 30% too narrow, by our tests."], "caution": "Some of these results are doubtful; see the notes after them.", "structure": {"origin_choice": 2, "cell": {"a": 3.778, "c": 9.583}, "sites": [["Ti", "4a", 0, 0.75, 0.125], ["O", "8e", 0, 0.25, 0.0823]], "relaxed_in": "r²SCAN", "starting_structure": "a measured one from the Crystallography Open Database"}, "values": {"host_band_gap_eV": 3.67, "stable_charges": [1, 0], "transition_levels": [{"charges": "+1/0", "above_valence_band_eV": 3.67, "below_conduction_band_eV": 0.0, "kind": "shallow donor"}]}, "ground_state": {"method": "r²SCAN", "program": "our DFT code", "energy_above_hull_meV_per_atom": 0, "magnetic_order": "none"}, "notes_on_the_results": {"notes": ["VASP then relaxed the perfect cell and two of the defect's structures in HSE06, on the same lattice. The perfect cell's atoms moved by up to 0.01 Å, which gained 0.03 eV, and the defect's structures were given the same moves beforehand. The valence-band top is the perfect cell's highest level, moved by r²SCAN's step from its k-point to the true top. The gap of 3.67 eV is HSE06's by our DFT code on r²SCAN's structure, plus the 0.03 eV by which relaxing widened it at the cell's k-point.", "With r²SCAN, VASP also relaxed the states that are stable or nearly so in a larger supercell, of 144 atoms whose images lie 12.2 Å apart, and corrected them likewise. That changed their energies by −0.11 eV at +1. HSE06 wasn't run in that cell, and its energies at those charges are given the same changes.", "As the Fermi level rises through the gap, the defect's charge goes from +1 to 0. (+1/0) is shallow: no deeper state of its electron was found, and a hydrogen-like model with a calculated band mass of 0.63 free-electron masses binds it by under 0.01 eV. No negative state was found to be stable in the gap.", "Counting from the valence-band top, the study from r²SCAN's energies, in HSE06's gap of 3.64 eV on r²SCAN's structure, has (+1/0) shallow, under 0.01 eV from the conduction-band bottom by a hydrogen-like model.", "At a charge of +1, it has 6 O at 2.32 to 2.81 Å and 2 Ti at 2.73 Å.", "In HSE06 some of the charge is in a band at a charge of 0, so that state is left out.", "The defect's own relaxation in HSE06 gained 0.04 eV at +1.", "These further numbers aren't settled. A state at a charge of 0 isn't counted, since some of the charge is in a band. If it is counted, then by HSE06's own states, at +1 and 0, (+1/0) lies 0.30 eV inside the conduction band. The energy of so spread an electron depends on the cell. At its one k-point, the perfect crystal's lowest empty level lies 0.39 eV above the conduction-band bottom, and the electron gains up to 0.16 eV by exchange with itself.", "The functionals r²SCAN, HSE06 and DD-RSH-CAM agree that this defect can turn positive (a donor level), and that it is stable at a charge of +1 and 0. A level counts here however deep it is, and needn't dope the crystal. The one level that can be compared is (+1/0): r²SCAN, HSE06 and DD-RSH-CAM put it 100%, 100% and 89% of the way up their gaps, and differ by 11% of the gap. In r²SCAN and HSE06 it is taken as shallow, with a hydrogen-like model's depth. These results aren't independent: each hybrid starts from r²SCAN's structures and spins and tries no other charge, and r²SCAN takes HSE06's band edges.", "Across a series of dopants between the atoms in this crystal, r²SCAN, HSE06 and DD-RSH-CAM mostly agree on the trend of the levels that all three give as values. Among 14 dopants, 55 pairs of those levels have the same charges and lie at least 5% of the gap apart in some functional, and all three put 48 of these pairs in the same order. That leaves out any level that one of them doesn't settle, on which they may agree less. On whether a dopant can turn positive, negative, both or neither anywhere in the gap, they agree for 9 of the 9 whose stable charges all three give."]}, "run_times": {"this_property": ["Our DFT code, r²SCAN single point (6 atoms, 147 k-points): 3 s on 4 vCPUs (AMD EPYC).", "Our DFT code, HSE06 single point with band energies (6 atoms, 147 k-points, bands at 5 k-points): 23 s on 16 vCPUs (AMD EPYC).", "Our DFT code, r²SCAN single point with band energies (6 atoms, 243 k-points, bands at 4 k-points): 7 s on 4 vCPUs (AMD EPYC).", "Our DFT code, r²SCAN DFPT Γ-point phonons, permittivity and Born charges with their ground state (6 atoms, 200 k-points, further k-points of its own for the field's response): 23 s on 4 vCPUs (Intel Xeon).", "pydefect, finite-size charge corrections, 15 runs: 2 to 3 s each on 4 vCPUs, summing to 33 s.", "Its runs, timed or not, include those on the perfect crystal, and the semilocal search for the defect's structures."]}}